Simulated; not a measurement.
{"formula": "CdTe", "space_group": "F-43m", "property": "a dopant's or impurity's charge states, levels and formation energy", "of": {"defect": "Zr on Cd's site"}, "series": ["Guests on Cd's site in CdTe (F-43m)", "Zr on Cd's site in different crystals"], "results": {"r²SCAN+rVV10": {"method": {"name": "r²SCAN+rVV10 supercell at one k-point, searched from several starting structures in PBEsol, corrected for its size, and set against HSE06's band edges, with the energies of the states that are stable or nearly so from a larger supercell of 128 atoms at four k-points", "program": "VASP 6.6.1 for the supercells and the alignment of the band edges, and our DFT code for the host's permittivities, gap in HSE06 and competing phases, with our own scripts for the search, the relaxations and the size correction", "known_error": "As it's run here, against 33 measured levels of 4d and 5d metals on a site (21 in Si or Ge), this method was 0.18 eV off on average, or 14% of the gap (35% at worst), and mostly too high, where guessing mid-gap is 26% off. Any that it didn't find in the gap (5) count as at its edge. That passed our mark. The tests of the method as it's run here weren't blind: the calculation, and our rules for which values count, were refined after results on those cases had been seen, though nothing was fitted to them. Formation energies were checked only for 8 interstitial 3d metals in Si, and were 0.43 eV (16%) from measured ones on average, and mostly too low.", "formation_energies": "They are VASP's, all lowered by 0.02 eV, which is our DFT code's difference from it on single points at a charge of +2, each with its own elements. That is because VASP's PAW files here are lighter."}, "values": {"host_band_gap_in_HSE06_eV": 1.57, "stable_charges": [2, 1, 0], "further_charges_may_be_stable": true, "transition_levels": [{"charges": "+2/+1", "above_valence_band_eV": 0.89, "below_conduction_band_eV": 0.68}, {"charges": "+1/0", "above_valence_band_eV": 1.46, "below_conduction_band_eV": 0.11}], "formation_energy_with_fermi_level_at_valence_band_top_eV": {"+2": -0.34, "+1": 0.55, "0": 2.02}, "formation_energy_with_fermi_level_in_mid_gap_eV": 1.24, "growth_for_these_energies": {"favours_the_defect": "most", "chemical_potentials_from_elements_at_0_K_eV": {"Zr": -1.17, "Cd": 0.0}, "in_equilibrium_with": ["elemental Cd", "solid Zr₅Te₈ (structure by analogy)"]}, "unpaired_electrons": {"+2": 0, "+1": 1, "0": 2}}, "bader_charges": {"method": "Bader's partition of r²SCAN+rVV10's density in our DFT code, on VASP's structures and spins, in units of e. They are usually much smaller than formal charges.", "by_the_cell's_charge": {"+2": {"guest": 1.79, "atom_that_it_replaces": 0.61, "nearest_neighbours": [{"element": "Te", "count": 4, "mean_charge": -0.76, "in_the_perfect_crystal": -0.61}]}, "+1": {"guest": 1.59, "atom_that_it_replaces": 0.61, "nearest_neighbours": [{"element": "Te", "count": 4, "mean_charge": -0.77, "in_the_perfect_crystal": -0.61}]}, "0": {"guest": 1.32, "atom_that_it_replaces": 0.61, "nearest_neighbours": [{"element": "Te", "count": 4, "mean_charge": -0.77, "in_the_perfect_crystal": -0.61}]}}}, "second_code": {"method": "Our DFT code repeated the stable states in r²SCAN+rVV10 as single points on VASP's structures and spins, with its own PAW files and its own energies of the elements. It then searched each for a lower electronic state, with the spin free and the atoms held. The structures, the band edges, any change in a larger supercell and any hydrogen-like estimate are taken from the first calculation, so those aren't checked.", "levels_above_valence_band": {"(+2/+1)": {"VASP_eV": 0.89, "dft_eV": 0.91, "difference_as_percent_of_the_gap": 0.8}, "(+1/0)": {"VASP_eV": 1.46, "dft_eV": 1.47, "difference_as_percent_of_the_gap": 0.5}}, "formation_energy_from_the_elements_in_mid_gap": {"VASP_eV": 0.09, "dft_eV": 0.07}, "search_by_charge": {"+2": "It found no state more than 0.05 eV lower.", "+1": "It found no state more than 0.05 eV lower.", "0": "It found no state more than 0.05 eV lower."}}, "g0w0": {"method": "Our DFT code ran G₀W₀ from r²SCAN, without spin–orbit coupling, on the host's own cell, with a k-mesh of 4×4×4, and on the defect's closed shells, with the supercell's 54 sites and one k-point. A closed shell's quasiparticle gives the level with the atoms held, and our own code corrects that for the cell's size, taking its charge as a point. VASP's energy of the relaxation that follows is added where an electron leaves, and subtracted where one arrives. A level that takes several electrons at once is the mean of its steps. These levels weren't converged in the cell's size or checked against measurements, and a d or f level can depend strongly on the functional from which G₀W₀ starts.", "host's_gap_eV": 1.75, "levels": {"(+2/+1)": {"r²SCAN+rVV10's_level_as_percent_of_HSE06's_gap": 57, "G₀W₀'s_level_above_its_valence_band_eV": 1.16, "as_percent_of_its_gap": 66, "steps": [{"from_charge": 2, "to_charge": 1, "G₀W₀'s_level_with_the_atoms_held_eV": 1.34, "r²SCAN+rVV10's_relaxation_energy_eV": 0.19, "change_in_a_larger_supercell_eV": 0.01}]}}}}, "HSE06": {"method": {"name": "HSE06 supercell at one k-point, with the atoms relaxed from where r²SCAN+rVV10 left them after a search in PBEsol, and corrected for its size, with r²SCAN+rVV10's changes of energy in a larger supercell of 128 atoms at four k-points", "program": "Our DFT code, after the semilocal runs in VASP 6.6.1, with our own scripts for the search, the relaxations and the size correction", "known_error": "As it's run here, against 33 measured levels of 4d and 5d metals on a site (21 in Si or Ge), this method was 0.12 eV off on average, or 10% of the gap (32% at worst), and mostly too high, where guessing mid-gap is 26% off. Any that it didn't find in the gap (6) count as at its edge. That passed our mark. The tests of the method as it's run here weren't blind: the calculation, and our rules for which values count, were refined after results on those cases had been seen, though nothing was fitted to them."}, "values": {"host_band_gap_eV": 1.57, "stable_charges": [2, 1, 0], "further_charges_may_be_stable": true, "transition_levels": [{"charges": "+2/+1", "above_valence_band_eV": 0.8, "below_conduction_band_eV": 0.78}, {"charges": "+1/0", "above_valence_band_eV": 1.49, "below_conduction_band_eV": 0.08}], "capture_of_a_carrier": {"check_of_the_relaxation_energy": {"method": "r²SCAN+rVV10 in VASP, on its own structures, corrected for each cell's size", "in_the_first_supercell_at_one_k_point_eV": 0.25, "in_128_atoms_with_four_k_points_eV": 0.23}, "charge_before": 1, "captures": "hole", "zero_phonon_line_eV": 0.8, "relaxation_energy_eV": 0.27, "mean_phonon_energy_meV": 17, "huang_rhys_factor": 15.9, "classical_barrier_to_nonradiative_capture_eV": 0.26, "emission_peak_if_radiative_eV": 0.53, "emission_width_at_300_K_eV": 0.28}}}, "DD-RSH-CAM": {"method": {"name": "DD-RSH-CAM supercell at one k-point, with the atoms relaxed from where r²SCAN+rVV10 left them after a search in PBEsol, and corrected for its size, with r²SCAN+rVV10's changes of energy in a larger supercell of 128 atoms at four k-points", "program": "Our DFT code, after the semilocal runs in VASP 6.6.1, with our own scripts for the search, the relaxations and the size correction", "known_error": "As it's run here, against 31 measured levels of 4d and 5d metals on a site (21 in Si or Ge), this method was 0.17 eV off on average, or 13% of the gap (32% at worst), and mostly too high, where guessing mid-gap is 25% off. Any that it didn't find in the gap (6) count as at its edge. That passed our mark. It gave no value for 2 more. The tests of the method as it's run here weren't blind: the calculation, and our rules for which values count, were refined after results on those cases had been seen, though nothing was fitted to them."}, "values": {"host_band_gap_eV": 1.96, "stable_charges": [2, 1, 0], "further_charges_may_be_stable": true, "transition_levels": [{"charges": "+2/+1", "above_valence_band_eV": 0.95, "below_conduction_band_eV": 1.01}, {"charges": "+1/0", "above_valence_band_eV": 1.66, "below_conduction_band_eV": 0.31}], "capture_of_a_carrier": {"check_of_the_relaxation_energy": {"method": "r²SCAN+rVV10 in VASP, on its own structures, corrected for each cell's size", "in_the_first_supercell_at_one_k_point_eV": 0.19, "in_128_atoms_with_four_k_points_eV": 0.19}, "charge_before": 2, "captures": "electron", "zero_phonon_line_eV": 1.01, "relaxation_energy_eV": 0.22, "mean_phonon_energy_meV": 17, "huang_rhys_factor": 12.7, "classical_barrier_to_nonradiative_capture_eV": 0.73, "emission_peak_if_radiative_eV": 0.8, "emission_width_at_300_K_eV": 0.25}}}}, "formation_energy_from_the_elements_in_mid_gap": {"about": "The guest comes from its element at 0 K, and any atom that it replaces returns to its own, so no compound limits their chemical potentials. The Fermi level is in the middle of HSE06's gap, and each method has its own lowest charge there. The elements have r²SCAN's structures and magnetic orders in each method, but for weak moments and moves worth under 0.05 eV, and any change that r²SCAN found in a larger supercell is added in each. Unless it's noted otherwise, the r²SCAN and rev-vdW-DF2 values are VASP's, shifted by our DFT code's difference from it on single points in r²SCAN. The HSE06 value comes from the same code and supercells as its levels, with no dispersion forces. The rev-vdW-DF2 value comes from single points in VASP on r²SCAN's structures and spins, at each charge within 0.5 eV of the lowest in r²SCAN. HSE06's and rev-vdW-DF2's formation energies haven't been checked against measurements. HSE06's value rests on elemental Zr, and a hybrid is poorly suited to a metal with partly filled d bands.", "r²SCAN+rVV10": {"program": "VASP, shifted towards our DFT code", "charge": 2, "energy_eV": 0.07}, "HSE06": {"program": "our DFT code", "charge": 2, "energy_eV": 0.23, "by_charge_with_fermi_level_at_valence_band_top_eV": {"+2": -1.35, "+1": -0.55, "0": 0.94}}, "rev-vdW-DF2": {"program": "VASP, shifted towards our DFT code", "charge": 2, "energy_eV": 0.2}, "agreement": {"on_the_sign": "too near zero to tell", "spread_eV": 0.16, "spread_as_percent_of_the_mean_size": 96}}, "explaining_quantities": {"about": "These are for the first supercell, and the charges that came out stable, except those whose energy is only an estimate. Each functional relaxes from the last one's structure, and stops once it's predicted to gain under 8 meV more (16 in r²SCAN, after its first step), so distances may be a few hundredths of an Å off its own minimum, or still the last one's. One k-point can split bonds that should be equal, by as much as 6% for a soft centre in a narrow gap, and so a splitting of that size doesn't show a real distortion. A guest's move off its site may be false too. Orbitals are Kohn–Sham ones at the supercell's one k-point, which misses the band edges, and count from that functional's own valence-band top with no correction for the cell's charge, so they aren't transition levels. The nearest atoms needn't all be bonded.", "host_band_edges_on_r²SCAN+rVV10's_structure_with_the_mean_potentials_aligned": {"r²SCAN+rVV10": {"valence_band_top_eV": 0.0, "conduction_band_bottom_eV": 1.17}, "HSE06": {"valence_band_top_eV": -0.25, "conduction_band_bottom_eV": 1.32}}, "host_static_permittivity_in_r²SCAN_principal_values": [10.4, 10.4, 10.4], "r²SCAN+rVV10": {"moments_and_shares": "within VASP's atomic spheres", "nearest_atoms_of_the_replaced_atom_Å": {"Te": [2.81, 2.82, 2.83, 2.83]}, "by_charge": {"+2": {"no_atom_moved_in_this_functional": true, "nearest_atoms_Å": {"Te": [2.77, 2.77, 2.78, 2.78]}, "guest_off_its_site_Å": 0.09, "largest_move_of_a_host_atom_Å": 0.13, "the_cell's_moment_μB": 0, "highest_filled_orbital": {"eV": -0.18, "percent_on_the_guest": 1}, "lowest_empty_orbital": {"eV": 1.18, "percent_on_the_guest": 75}}, "+1": {"nearest_atoms_Å": {"Te": [2.84, 2.84, 2.84, 2.84]}, "guest_off_its_site_Å": 0.08, "largest_move_of_a_host_atom_Å": 0.08, "the_cell's_moment_μB": 1, "moment_on_the_guest_μB": 0.65, "highest_filled_orbital": {"eV": 0.88, "percent_on_the_guest": 77}, "lowest_empty_orbital": {"eV": 1.39, "percent_on_the_guest": 77}}, "0": {"nearest_atoms_Å": {"Te": [2.86, 2.86, 2.88, 2.88]}, "guest_off_its_site_Å": 0.05, "largest_move_of_a_host_atom_Å": 0.07, "the_cell's_moment_μB": 2, "moment_on_the_guest_μB": 1.14, "highest_filled_orbital": {"eV": 1.37, "percent_on_the_guest": 78}, "lowest_empty_orbital": {"eV": 2.09, "percent_on_the_guest": 7}}}}, "HSE06": {"moments_and_shares": "Hirshfeld's and Voronoi's, in our DFT code", "nearest_atoms_of_the_replaced_atom_Å": {"Te": [2.81, 2.82, 2.83, 2.83]}, "by_charge": {"+2": {"nearest_atoms_Å": {"Te": [2.75, 2.76, 2.77, 2.77]}, "guest_off_its_site_Å": 0.08, "largest_move_of_a_host_atom_Å": 0.13, "the_cell's_moment_μB": 0, "highest_filled_orbital": {"eV": -0.21, "percent_on_the_guest": 1}, "lowest_empty_orbital": {"eV": 1.66, "percent_on_the_guest": 58}}, "+1": {"nearest_atoms_Å": {"Te": [2.82, 2.82, 2.83, 2.84]}, "guest_off_its_site_Å": 0.09, "largest_move_of_a_host_atom_Å": 0.07, "the_cell's_moment_μB": 1, "moment_on_the_guest_μB": 0.79, "highest_filled_orbital": {"eV": 0.72, "percent_on_the_guest": 62}, "lowest_empty_orbital": {"eV": 1.97, "percent_on_the_guest": 60}}, "0": {"nearest_atoms_Å": {"Te": [2.84, 2.84, 2.85, 2.85]}, "guest_off_its_site_Å": 0.05, "largest_move_of_a_host_atom_Å": 0.04, "the_cell's_moment_μB": 2, "moment_on_the_guest_μB": 1.45, "highest_filled_orbital": {"eV": 1.37, "percent_on_the_guest": 64}, "lowest_empty_orbital": {"eV": 2.53, "percent_on_the_guest": 5}}}}, "DD-RSH-CAM": {"moments_and_shares": "Hirshfeld's and Voronoi's, in our DFT code", "nearest_atoms_of_the_replaced_atom_Å": {"Te": [2.81, 2.82, 2.83, 2.83]}, "by_charge": {"+2": {"nearest_atoms_Å": {"Te": [2.75, 2.76, 2.77, 2.77]}, "guest_off_its_site_Å": 0.08, "largest_move_of_a_host_atom_Å": 0.13, "the_cell's_moment_μB": 0, "highest_filled_orbital": {"eV": -0.22, "percent_on_the_guest": 1}, "lowest_empty_orbital": {"eV": 1.98, "percent_on_the_guest": 58}}, "+1": {"nearest_atoms_Å": {"Te": [2.82, 2.82, 2.82, 2.82]}, "guest_off_its_site_Å": 0.08, "largest_move_of_a_host_atom_Å": 0.08, "the_cell's_moment_μB": 1, "moment_on_the_guest_μB": 0.8, "highest_filled_orbital": {"eV": 0.67, "percent_on_the_guest": 61}, "lowest_empty_orbital": {"eV": 2.3, "percent_on_the_guest": 59}}, "0": {"nearest_atoms_Å": {"Te": [2.83, 2.83, 2.84, 2.84]}, "guest_off_its_site_Å": 0.04, "largest_move_of_a_host_atom_Å": 0.03, "the_cell's_moment_μB": 2, "moment_on_the_guest_μB": 1.45, "highest_filled_orbital": {"eV": 1.34, "percent_on_the_guest": 64}, "lowest_empty_orbital": {"eV": 2.92, "percent_on_the_guest": 5}}}}}, "structure": {"host": {"relaxed_in": "r²SCAN+rVV10", "relaxed_by": "our DFT code", "cell": {"a": 6.517}, "sites": [["Cd", "4a", 0, 0, 0], ["Te", "4c", 0.25, 0.25, 0.25]], "starting_structure": "a measured one from the Crystallography Open Database"}, "defect_in_r²SCAN+rVV10": {"supercell_vectors_Å": [[9.775, 0.0, -9.775], [0.0, 9.775, -9.775], [9.775, 9.775, 0.0]], "the_16_nearest_atoms_from_the_guest_by_charge_Å": {"+2": [["Te", -1.56, 1.68, -1.55], ["Te", 1.57, 1.66, 1.56], ["Te", 1.66, -1.53, -1.62], ["Te", -1.63, -1.54, 1.65], ["Cd", -3.3, -3.22, -0.05], ["Cd", -0.04, -3.22, -3.3], ["Cd", 3.33, -3.21, 0.09], ["Cd", 0.08, -3.22, 3.33], ["Cd", -3.29, 0.04, -3.29], ["Cd", 3.31, 0.05, 3.32], ["Cd", -3.31, 0.17, 3.33], ["Cd", 3.34, 0.18, -3.31], ["Cd", 0.09, 3.4, -3.3], ["Cd", -3.3, 3.4, 0.08], ["Cd", 3.32, 3.41, -0.06], ["Cd", -0.06, 3.41, 3.32]], "+1": [["Te", 1.63, 1.68, 1.61], ["Te", -1.68, -1.59, 1.65], ["Te", -1.62, 1.69, -1.61], ["Te", 1.7, -1.58, -1.63], ["Cd", -0.01, -3.21, -3.28], ["Cd", 0.04, -3.21, 3.31], ["Cd", -3.3, -3.22, -0.03], ["Cd", 3.32, -3.22, 0.05], ["Cd", -3.28, 0.06, -3.28], ["Cd", 3.29, 0.06, 3.29], ["Cd", -3.29, 0.12, 3.3], ["Cd", 3.31, 0.12, -3.29], ["Cd", -3.27, 3.36, 0.04], ["Cd", 3.28, 3.36, -0.03], ["Cd", 0.05, 3.37, -3.28], ["Cd", -0.03, 3.37, 3.3]], "0": [["Te", -1.66, -1.63, 1.67], ["Te", 1.67, -1.63, -1.66], ["Te", -1.65, 1.69, -1.65], ["Te", 1.65, 1.69, 1.65], ["Cd", -3.27, -3.23, 0.0], ["Cd", 3.28, -3.22, 0.01], ["Cd", 0.01, -3.23, -3.28], ["Cd", 0.0, -3.22, 3.29], ["Cd", -3.27, 0.04, -3.27], ["Cd", 3.28, 0.05, -3.27], ["Cd", -3.27, 0.05, 3.27], ["Cd", 3.28, 0.05, 3.28], ["Cd", 0.01, 3.32, -3.26], ["Cd", -3.27, 3.32, 0.0], ["Cd", -0.01, 3.32, 3.27], ["Cd", 3.27, 3.32, 0.0]]}}}, "notes": {"on all the methods": ["Charges from +2 to 0 were calculated, in a supercell of 54 atoms whose images lie 13.8 Å apart. There, at one mean-value k-point, away from Γ, VASP relaxed 23 defect structures with PBEsol, and then, with r²SCAN+rVV10, the best at each charge that the defect held. A relaxation stops, often at its first step in the second functional, once it is predicted to gain under 4 meV more in the first or 8 meV in the second (16 after its first step), and that gain is counted. One that runs out of steps may have up to 50 meV left. The size correction (after Kumagai and Oba) uses a static permittivity of 10.4. Of the structures in PBEsol, 12 began from random distortions, at charges of +2, +1 and 0. Where PBEsol left other forms near the best there, the lowest few were relaxed in r²SCAN+rVV10 too. That stage found no clearly lower state that is counted.", "Only the nearest neighbours are listed, so longer bonds may be left out.", "Every value leaves out spin–orbit coupling, which in r²SCAN+rVV10 narrows the host's gap by 0.26 eV (22%).", "The host was relaxed with its symmetry kept. On a coarser k-mesh that both codes took, VASP's gap with the supercell's PAW files differs from our DFT code's in HSE06 by −0.092 eV (−5.8%), and in DD-RSH-CAM by −0.060 eV (−3.1%). The conduction-band bottom is set by our DFT code's gap, so depths below it from VASP's cells would change by as much against VASP's own.", "DD-RSH-CAM's share of exact exchange comes from the electronic permittivity in r²SCAN, and wasn't made self-consistent. Fitted to the screening in the random-phase approximation on r²SCAN's bands, its inverse range is 1.14 Å⁻¹.", "The search can still miss a lower structure. In 91 settled defects of a random sample, twelve further random starting structures at each charge that they held lowered the least energy at some Fermi level by over 0.1 eV in 11, in r²SCAN's first supercell. The median of those falls was 0.4 eV (17% of the gap), and the largest 1.9 eV. Counting unstable charges too, 27 of 424 states fell by over 0.1 eV. This record's values include no such further random structures.", "To scale any error here, 0.1 eV is 6.3% of this crystal's gap in HSE06. The tests and other runs of ours that the methods' notes cite mostly used earlier builds of the programs."], "on r²SCAN+rVV10": ["Aligned by the mean electrostatic potential, HSE06's valence-band top lies 0.25 eV below r²SCAN+rVV10's, and its conduction-band bottom 0.15 eV above r²SCAN+rVV10's, whose gap is 1.17 eV with the supercell's settings. Unless it is said below, a deep level stays put while those edges move, so its depth changes by that edge's shift.", "With r²SCAN+rVV10, VASP also relaxed the states that are stable or nearly so in a larger supercell, of 128 atoms whose images lie 18.4 Å apart, and corrected them likewise. That changed their energies by +0.02 eV at +2, +0.03 eV at +1, +0.04 eV at +1 with the electron trapped and +0.02 eV at 0. In that cell they and the perfect crystal were last relaxed with four k-points in place of one, which by itself changed their energies by up to 0.01 eV, except that a state with a trapped or a widely spread carrier kept one, and takes that change from a state without it. The results include those changes, while the structures and the relaxation that follows a capture are the first cell's. Any other charge takes the change of the nearest one that was repeated without a trapped carrier. Counting from the valence-band top, the first cell alone gave (+2/+1) at 0.88 eV; (+1/0) at 1.47 eV.", "At a charge of +2, it has 4 Te at 2.77 Å, where Cd had 4 Te at 2.82 Å. At a charge of +1, with one unpaired electron and 84% of the atoms' spin on one Zr, it has 4 Te at 2.84 Å, where Cd had 4 Te at 2.82 Å. At a charge of 0, with two unpaired electrons and 83% of the atoms' spin on one Zr, it has 4 Te at 2.87 Å, where Cd had 4 Te at 2.82 Å.", "At a charge of +1 the defect can capture a hole from the valence-band top, which frees 0.89 eV. The atoms then move, by 2.6 amu^½ Å in mass-weighted distance, and give 0.25 eV to phonons, so the emission peaks at 0.64 eV. Of that relaxation, 0.09 eV is the correction for the cell's size, mostly for the ions' polarisation beyond it. The motion and its forces are only those within the cell. By the forces that set off that motion, the phonons' mean energy is 17 meV, and so the Huang–Rhys factor is 15. That makes the band 0.15 eV wide at half its height in the cold, and 0.27 eV at 300 K. The two states' parabolas cross 0.41 eV up, which is the classical barrier to capture without light. Any error in HSE06's gap passes into these energies. Stiff modes rule the phonons' mean energy, so the Huang–Rhys factor is a lower bound. This isn't the light of a transition within Zr's own d or f shells, which wasn't calculated. In our tests of an earlier version of this method in GaN, emission peaks were 0.15 to 0.9 eV too low, or 4 to 26% of its gap.", "Where Zr has a partly filled d or f shell, its levels are less sure, since r²SCAN misplaces such a shell. No run was made at a negative charge, since the search stops where PBEsol shows no level of the defect's own for more electrons, so such a state isn't ruled out.", "With the Fermi level less than 0.17 eV above the valence-band top its energy is below zero, so it would form until it had pushed the Fermi level back.", "The chemical potentials rest on energies at 0 K in r²SCAN+rVV10, by our DFT code, of the elements, the host and any competing phases, each relaxed within its symmetry and searched for lower magnetic states in small cells. Those phases were picked from lists of known and predicted crystals by earlier calculations and learned potentials' estimates, so one may have been missed. Unmeasured cells that seem to be only the host with a little of the guest weren't counted.", "The potentials depend on a compound of which our lists have no measured structure. If it isn't really so stable, the defect would usually cost less."], "on HSE06": ["Our DFT code then relaxed the perfect cell and four of the defect's structures in HSE06, on the same lattice but without dispersion forces. The perfect cell's atoms hardly moved. The valence-band top is the perfect cell's highest level, moved by HSE06's step from its k-point to the true top, and the gap of 1.6 eV is HSE06's by our DFT code.", "At each structure's end our DFT code searched for a lower electronic state, with the net spin free. The atoms were held in that search, so it can miss a state that is lower only once they have moved. For the states that count it found none more than 0.03 eV lower.", "With r²SCAN+rVV10, VASP also relaxed the states that are stable or nearly so in a larger supercell, of 128 atoms whose images lie 18.4 Å apart, and corrected them likewise. That changed their energies by +0.02 eV at +2, +0.03 eV at +1 and +0.02 eV at 0. In that cell they and the perfect crystal were last relaxed with four k-points in place of one, which by itself changed their energies by up to 0.01 eV, except that a state with a trapped or a widely spread carrier kept one, and takes that change from a state without it. HSE06 wasn't run in that cell, and its energies at those charges are given the same changes. Any other charge takes the change of the nearest one that was repeated without a trapped carrier. Where its own electron is spread and not trapped, that state takes the change of the one without it.", "As the Fermi level rises through the gap, the defect's charge goes from +2 to +1, then 0. (+2/+1) lies 0.80 eV above the valence-band top and 0.78 eV below the conduction-band bottom. (+1/0) lies 1.49 eV above the valence-band top and 0.08 eV below the conduction-band bottom. No negative state was found to be stable in the gap.", "Counting from the valence-band top, the study from r²SCAN+rVV10's energies, in the same gap, has (+2/+1) at 0.89 eV; (+1/0) at 1.46 eV.", "At a charge of +2, it has 4 Te at 2.76 Å, where Cd had 4 Te at 2.82 Å. At a charge of +1, with one unpaired electron and 79% of the atoms' spin on one Zr, it has 4 Te at 2.83 Å, where Cd had 4 Te at 2.82 Å. At a charge of 0, with two unpaired electrons and 72% of the atoms' spin on one Zr, it has 4 Te at 2.84 Å, where Cd had 4 Te at 2.82 Å.", "The defect's own relaxation in HSE06 gained 0.00 eV at +2, 0.00 eV at +1 and 0.00 eV at 0.", "At a charge of +1 the defect can capture a hole from the valence-band top, which frees 0.80 eV. The atoms then move, by 2.5 amu^½ Å in mass-weighted distance, and give 0.27 eV to phonons, so the emission peaks at 0.53 eV. Of that relaxation, 0.10 eV is the correction for the cell's size, mostly for the ions' polarisation beyond it. The motion and its forces are only those within the cell. By the forces that set off that motion, the phonons' mean energy is 17 meV, and so the Huang–Rhys factor is 16. That makes the band 0.16 eV wide at half its height in the cold, and 0.28 eV at 300 K. The two states' parabolas cross 0.26 eV up, which is the classical barrier to capture without light. Any error in HSE06's gap passes into these energies. Stiff modes rule the phonons' mean energy, so the Huang–Rhys factor is a lower bound. This isn't the light of a transition within Zr's own d or f shells, which wasn't calculated. This hybrid's light, as it's calculated here, wasn't checked against measurement.", "Where Zr has a partly filled d or f shell, its levels are less sure, since its starting structures and spins come from semilocal functionals, and a hybrid too can misplace such a shell. No run was made at a negative charge, since the search stops where PBEsol shows no level of the defect's own for more electrons, so such a state isn't ruled out."], "on DD-RSH-CAM": ["Our DFT code then relaxed the perfect cell and four of the defect's structures in DD-RSH-CAM, on the same lattice but without dispersion forces. The perfect cell's atoms hardly moved. The valence-band top is the perfect cell's highest level, moved by DD-RSH-CAM's step from its k-point to the true top, and the gap of 2.0 eV is DD-RSH-CAM's by our DFT code. DD-RSH-CAM's share of exact exchange falls from 100% at short range to 13% at long range, which is the inverse of the crystal's electronic permittivity, and is half way between at 0.4 Å.", "At each structure's end our DFT code searched for a lower electronic state, with the net spin free. The atoms were held in that search, so it can miss a state that is lower only once they have moved. For the states that count it found none more than 0.03 eV lower.", "With r²SCAN+rVV10, VASP also relaxed the states that are stable or nearly so in a larger supercell, of 128 atoms whose images lie 18.4 Å apart, and corrected them likewise. That changed their energies by +0.02 eV at +2, +0.03 eV at +1 and +0.02 eV at 0. In that cell they and the perfect crystal were last relaxed with four k-points in place of one, which by itself changed their energies by up to 0.01 eV, except that a state with a trapped or a widely spread carrier kept one, and takes that change from a state without it. DD-RSH-CAM wasn't run in that cell, and its energies at those charges are given the same changes. Any other charge takes the change of the nearest one that was repeated without a trapped carrier. Where its own electron is spread and not trapped, that state takes the change of the one without it.", "As the Fermi level rises through the gap, the defect's charge goes from +2 to +1, then 0. (+2/+1) lies 0.95 eV above the valence-band top and 1.01 eV below the conduction-band bottom. (+1/0) lies 1.66 eV above the valence-band top and 0.31 eV below the conduction-band bottom. No negative state was found to be stable in the gap.", "Counting from the valence-band top, the study from r²SCAN+rVV10's energies, in HSE06's gap of 1.6 eV, has (+2/+1) at 0.89 eV; (+1/0) at 1.46 eV. That puts (+2/+1) 0.68 eV and (+1/0) 0.11 eV below HSE06's conduction-band bottom.", "At a charge of +2, it has 4 Te at 2.76 Å, where Cd had 4 Te at 2.82 Å. At a charge of +1, with one unpaired electron and 79% of the atoms' spin on one Zr, it has 4 Te at 2.82 Å, where Cd had 4 Te at 2.82 Å. At a charge of 0, with two unpaired electrons and 73% of the atoms' spin on one Zr, it has 4 Te at 2.83 Å, where Cd had 4 Te at 2.82 Å.", "The defect's own relaxation in DD-RSH-CAM gained 0.01 eV at +2, 0.01 eV at +1 and 0.01 eV at 0.", "At a charge of +2 the defect can capture an electron from the conduction-band bottom, which frees 1.01 eV. The atoms then move, by 2.5 amu^½ Å in mass-weighted distance, and give 0.22 eV to phonons, so the emission peaks at 0.80 eV. Of that relaxation, 0.04 eV is the correction for the cell's size, mostly for the ions' polarisation beyond it. The motion and its forces are only those within the cell. By the forces that set off that motion, the phonons' mean energy is 17 meV, and so the Huang–Rhys factor is 13. That makes the band 0.14 eV wide at half its height in the cold, and 0.25 eV at 300 K. The two states' parabolas cross 0.73 eV up, which is the classical barrier to capture without light. Any error in DD-RSH-CAM's gap passes into these energies. Stiff modes rule the phonons' mean energy, so the Huang–Rhys factor is a lower bound. This isn't the light of a transition within Zr's own d or f shells, which wasn't calculated. This hybrid's light, as it's calculated here, wasn't checked against measurement.", "Where Zr has a partly filled d or f shell, its levels are less sure, since its starting structures and spins come from semilocal functionals, and a hybrid too can misplace such a shell. No run was made at a negative charge, since the search stops where PBEsol shows no level of the defect's own for more electrons, so such a state isn't ruled out."]}, "run_times": ["HSE06 single point, with a search for lower states, in our DFT code, 2 runs (54 atoms): 281 to 442 s each on 8 vCPUs (AMD EPYC, Intel Xeon).", "HSE06 relaxation, with a search for lower states, in our DFT code, 5 runs (54 atoms): 151 to 4,948 s each on 8 vCPUs (AMD EPYC, Intel Xeon).", "HSE06 band edges of the host in our DFT code (2 atoms): 4 s on 16 vCPUs (AMD EPYC).", "DD-RSH-CAM single point, with a search for lower states, in our DFT code, 2 runs (54 atoms): 529 to 3,347 s each on 8 vCPUs (AMD EPYC, Intel Xeon).", "DD-RSH-CAM relaxation, with a search for lower states, in our DFT code, 5 runs (54 atoms): 184 to 2,630 s each on 8 vCPUs (AMD EPYC, Intel Xeon).", "DD-RSH-CAM band edges of the host in our DFT code (2 atoms): 7 s on 16 vCPUs (AMD EPYC).", "HSE06 single point of a reference in our DFT code, 2 runs (2 atoms): 17 to 18 s each on 8 vCPUs (AMD EPYC).", "r²SCAN+rVV10 single point, with a search for lower states, in our DFT code, 4 runs (54 atoms): 55 to 341 s each on 8 vCPUs (AMD EPYC, Intel Xeon).", "r²SCAN+rVV10 single point of a reference in our DFT code, 2 runs (2 atoms): 4 to 17 s each on 8 vCPUs (AMD EPYC, Intel Xeon).", "G₀W₀ of the host in our DFT code (2 atoms): 11 s on 16 vCPUs (AMD EPYC).", "G₀W₀ of a doped supercell in our DFT code (54 atoms): 123 s on 16 vCPUs (AMD EPYC)."]}